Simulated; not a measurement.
{"formula": "Tb(NO3)3", "space_group": "P2_1/c", "property": "electric field gradients and quadrupole couplings", "method": {"name": "r²SCAN+rVV10", "program": "our DFT code", "known_error": "In our tests on 74 crystals, 83 quadrupole couplings of various elements lay typically 10% from the measured ones, and within 25% four times in five, though small ones can be far off."}, "notes": ["The gradients are for atoms at rest. Vzz is the tensor's principal value of largest size. A coupling is the size of eQVzz/h, for the isotope's tabulated quadrupole moment Q (Stone, IAEA, INDC(NDS)-0833, 2021). A site's number counts its element's sites in the structure's order.", "Any hyperfine field from the 4f moments of Tb is left out.", "The remaining notes are on the crystal's structure and ground state.", "Tb is calculated as trivalent, with its 4f electrons held in the core, so their moment and levels are left out. Its PAW file is pslibrary's, regenerated with an added f projector that was set by agreement with VASP.", "Tb's filled 4f level can really lie above the anions' bands, and narrow the gap greatly.", "The gap in r²SCAN+rVV10 is usually too narrow, unless a real 4f level lies inside it."], "caution": "Some of these results are doubtful; see the notes after them.", "values": {"sites": {"Tb": {"Vzz_1e21_V_per_m2": null}, "N1": {"Vzz_1e21_V_per_m2": -0.54, "asymmetry": 1.0, "isotope": "14N", "quadrupole_coupling_size_MHz": 0.268, "highest_NQR_line_MHz": 0.268}, "N2": {"Vzz_1e21_V_per_m2": 0.69, "asymmetry": 0.87, "Vzz_axis": "at 13° to its shortest bond (to O)", "isotope": "14N", "quadrupole_coupling_size_MHz": 0.34, "highest_NQR_line_MHz": 0.329}, "N3": {"Vzz_1e21_V_per_m2": 0.88, "asymmetry": 0.39, "Vzz_axis": "towards a neighbouring O", "isotope": "14N", "quadrupole_coupling_size_MHz": 0.434, "highest_NQR_line_MHz": 0.367}, "O1": {"Vzz_1e21_V_per_m2": 21.0, "asymmetry": 0.7, "isotope": "17O", "quadrupole_coupling_size_MHz": 13.0, "highest_NQR_line_MHz": 3.61}, "O2": {"Vzz_1e21_V_per_m2": 21.3, "asymmetry": 0.66, "isotope": "17O", "quadrupole_coupling_size_MHz": 13.2, "highest_NQR_line_MHz": 3.68}, "O3": {"Vzz_1e21_V_per_m2": 21.1, "asymmetry": 0.77, "isotope": "17O", "quadrupole_coupling_size_MHz": 13.1, "highest_NQR_line_MHz": 3.59}, "O4": {"Vzz_1e21_V_per_m2": 21.0, "asymmetry": 0.71, "isotope": "17O", "quadrupole_coupling_size_MHz": 13.0, "highest_NQR_line_MHz": 3.61}, "O5": {"Vzz_1e21_V_per_m2": 21.6, "asymmetry": 0.31, "isotope": "17O", "quadrupole_coupling_size_MHz": 13.4, "highest_NQR_line_MHz": 3.93}, "O6": {"Vzz_1e21_V_per_m2": 21.7, "asymmetry": 0.79, "isotope": "17O", "quadrupole_coupling_size_MHz": 13.4, "highest_NQR_line_MHz": 3.68}, "O7": {"Vzz_1e21_V_per_m2": 20.7, "asymmetry": 0.74, "isotope": "17O", "quadrupole_coupling_size_MHz": 12.8, "highest_NQR_line_MHz": 3.55}, "O8": {"Vzz_1e21_V_per_m2": 20.4, "asymmetry": 0.78, "isotope": "17O", "quadrupole_coupling_size_MHz": 12.6, "highest_NQR_line_MHz": 3.46}, "O9": {"Vzz_1e21_V_per_m2": 19.6, "asymmetry": 0.93, "isotope": "17O", "quadrupole_coupling_size_MHz": 12.1, "highest_NQR_line_MHz": 3.25}}}, "structure": {"cell": {"a": 10.869, "b": 6.116, "c": 9.584, "beta": 93.12}, "sites": [["Tb", "4e", 0.2381, 0.1782, 0.2109], ["N", "4e", 0.0073, 0.1118, 0.6715], ["N", "4e", 0.2897, 0.7291, 0.1944], ["N", "4e", 0.3845, 0.2144, 0.9689], ["O", "4e", 0.0471, 0.2364, 0.5805], ["O", "4e", 0.0778, 0.0698, 0.777], ["O", "4e", 0.0978, 0.5345, 0.8422], ["O", "4e", 0.2224, 0.6788, 0.601], ["O", "4e", 0.2655, 0.2299, 0.9564], ["O", "4e", 0.3148, 0.5317, 0.1864], ["O", "4e", 0.3327, 0.6585, 0.7944], ["O", "4e", 0.4296, 0.1546, 0.0841], ["O", "4e", 0.4432, 0.2391, 0.3677]], "relaxed_in": "r²SCAN+rVV10", "starting_structure": "a calculated one from the Materials Project"}, "ground_state": {"method": "r²SCAN+rVV10", "program": "our DFT code", "energy_above_hull_meV_per_atom": 0, "magnetic_order_without_4f_moments": "none"}, "notes_on_the_results": {"notes": ["In 10²¹ V/m², Vzz comes out as −6.83 (asymmetry 0.63) at Tb. That isn't given as a value, since the 4f electrons are frozen as a round shell, which leaves out their own gradient.", "By Löwdin's projections, N1's p orbital along the axis of Vzz holds 1.15 electrons, and the two across it 0.98 each on average; N2's p orbital along the axis of Vzz holds 0.99 electrons, and the two across it 1.06 each on average; N3's p orbital along the axis of Vzz holds 0.98 electrons, and the two across it 1.07 each on average. These counts move charge from anions to cations, so they compare only between sites with like neighbours, and to about 0.03 electron. In our tests an imbalance of under 0.2 electron followed the gradient poorly.", "Where the asymmetry is near 1, Vzz's sign and axis say little."]}, "run_times": {"this_property": ["Our DFT code, r²SCAN+rVV10 single point with electric field gradients (52 atoms, 60 k-points): 27 s on 16 vCPUs (AMD EPYC).", "Our DFT code, r²SCAN+rVV10 single point (52 atoms, 60 k-points): 34 s on 16 vCPUs (AMD EPYC).", "Together these used 16 vCPU-minutes."]}}